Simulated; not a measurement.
{"formula": "MnNpBr5", "space_group": "C2/c", "property": "band gap", "method": {"name": "HSE06, without phonons or spin–orbit coupling", "program": "dft", "known_error": "We have no test on such magnets, and in our tests on four magnetic dioxides of actinides HSE06 missed the measured gap by 0.3 eV on average."}, "notes": ["The least direct gap is taken within one spin.", "Excitations within a partly filled d shell can absorb light far below this gap.", "Spin–orbit coupling, which is left out, splits a partly filled f shell, and may change this gap markedly.", "Coordinates of k are in the reciprocal axes of the conventional cell.", "The remaining notes are on the crystal's structure and ground state.", "A partly filled 5f shell has several states in r²SCAN, and a calculation can end in one that is up to 0.1 eV per atom above the lowest, with another gap and another ranking of the magnetic orders.", "The ground state's moments on neptunium are the spins alone, without the orbital moments that spin–orbit coupling brings. The real moments on neptunium, and their order, may be quite different, or they may vanish.", "r²SCAN puts the filled 5f levels of neptunium too high and the empty ones too low, so the real gap may be much wider than r²SCAN's, as it was by 1.5 to 2 eV in our tests of three dioxides.", "r²SCAN+U+rVV10 can choose the wrong magnetic order, or give one to a crystal that really has none."], "caution": "The crystal's structure or ground state is in some doubt; see the notes after the results.", "structure": {"cell": {"a": 10.86, "b": 9.477, "c": 11.061, "beta": 118.2}, "sites": [["Mn", "4e", 0, 0.1624, 0.25], ["Np", "4c", 0.25, 0.25, 0], ["Br", "4e", 0, 0.6867, 0.25], ["Br", "8f", 0.1184, 0.3336, 0.1627], ["Br", "8f", 0.169, 0.0445, 0.4704]], "relaxed_in": "r²SCAN+U+rVV10 (U = 1.7 eV on Mn)", "starting_structure": "a calculated one from the Alexandria database"}, "values": {"band_gap_eV": 3.48, "gap_type": "indirect", "valence_top_at": "Γ", "conduction_bottom_at": "zone-boundary point k = (0.5, 0.5, 0)", "least_direct_gap_eV": 3.56, "least_direct_gap_at": "Γ", "band_gap_with_spin_orbit_eV": null, "sizes_of_the_largest_moments_within_atomic_spheres_μB": {"Mn": 4.45, "Np": 3.78}}, "ground_state": {"method": "r²SCAN+U+rVV10", "program": "dft", "energy_above_hull_meV_per_atom": 138, "band_gap_eV": 1.7, "band_gap_with_spin_orbit_eV": 1.62, "magnetic_order": "ferromagnetic", "kind_of_order_is_decided_in_this_method": false}, "notes_on_the_results": {"notes": ["Both edges belong to the majority spin.", "HSE06 with spin–orbit coupling isn't set up here for magnets. The change that the coupling makes in r²SCAN+U+rVV10 would leave a gap of 3.39 eV, but what it does to this partly filled shell there needn't hold in HSE06.", "The remaining notes are on the crystal's structure and ground state.", "The crystal's relaxation moved far from the starting structure.", "The magnetic order is undecided, since the lowest states are too close to rank with confidence.", "The magnetic order is in doubt, since the runs that ranked the orders may have filled the orbitals differently."]}, "run_times": {"this_property": ["HSE06 single point with band energies (14 atoms, 18 k-points, bands at 6 k-points, spin-polarised): 9.6 min on 16 vCPUs (Intel Xeon).", "HSE06 single point with band energies (14 atoms, 18 k-points, bands at 6 k-points, spin-polarised): 6.0 min on 32 vCPUs (Intel Xeon).", "PBEsol+U single point, with its SCF unconverged (14 atoms, 9 k-points, spin-polarised): 96 s on 4 vCPUs (Intel Xeon).", "PBEsol+U single point, 2 runs (14 atoms, 9 k-points, spin-polarised): 21 s to 3.7 min each on 4 vCPUs (Intel Xeon).", "PBEsol+U search for the lowest filling of the orbitals (14 atoms, 9 k-points, spin-polarised, light settings): 2.5 min on 4 vCPUs (Intel Xeon).", "Together these used 6.3 vCPU-hours."]}}